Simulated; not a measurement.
{"reaction": "Fe(CO)4(PH3) → Fe(CO)3(PH3) + CO", "what": "Loss of CO from tetracarbonyl(phosphine)iron as a neutral molecule, in the gas", "ligands": {"CO": "carbonyl", "PH3": "phosphine"}, "about": "Each species is calculated as one uncharged molecule in vacuum, in its lowest form found, whatever its form in a real solid, liquid or vapour. Molecules are chosen to fill series, and some have never been made.", "series": ["Loss of CO from Fe(CO)4Z (Z neutral) as a neutral molecule, in the gas"], "method": {"program": "The DFT code, in Gaussian basis sets, with all electrons and scalar relativity (X2C).", "structures": "Shapes, conformers and spins were searched with the learned potential OrbMol-v2. The lowest few of each spin were then relaxed in PBE0-D3(BJ), which also gave the harmonic vibrations. That used x2c-TZVPPall on C and H, and the energies' basis on other atoms.", "energies": "Single points on those structures, each with a search for lower electronic states, in x2c-TZVPPall (quadruple zeta from K on) with added diffuse functions, and with no counterpoise correction. Open shells are unrestricted, and so is a singlet where that lowers it. Each species has the spin that is lowest in ωB97M-V, which is the main method. ωB97M(2) is a double hybrid. Its second-order term can fail badly for a partly filled d shell, above all in the first row.", "CCSD(T)": "On restricted Hartree–Fock orbitals, in x2c-TZVPPall, plus MP2's change on going to x2c-QZVPPall with added diffuse functions. Hf to Hg instead have cc-pwCVTZ-PP and cc-pwCVQZ-PP, with core potentials. The valence is correlated, with any shells just under it, and the rest is frozen. It isn't extrapolated to a complete basis.", "thermal_terms": "An ideal gas at 1 bar, of rigid rotors with PBE0-D3(BJ)'s unscaled harmonic vibrations. The entropy of modes under about 100 cm⁻¹ is damped by Grimme's formula. Only one conformer counts, so entropies and free energies of floppy molecules are rough. All the methods share these terms, and the spin–orbit shift.", "charges_and_bond_orders": "Intrinsic charges and spin populations come from the DFT code's own form of intrinsic atomic orbitals, and bond orders are Wiberg–Mayer indices in similar orbitals.", "spin_orbit_coupling": "Only degenerate radicals' first-order lowering is counted, from their PBE0 orbitals, or for a free atom from the DFT code's built-in PBE atom."}, "check_against_measurements": "On 25 measured binding enthalpies of neutral ligands (mostly CO on transition metals, and amines and ethers on group 13), ωB97M-V is off by a mean of 13 kJ/mol (12%), and misses the marks that were set beforehand. Its changes between like molecules are 52% off, and 23 of the 27 clear ones have the right sign. The other methods' mean errors are PBE0-D3(BJ) 14% (a miss), r²SCAN-D4 17% (a miss), ωB97M(2) 27% (a miss), CCSD(T) 9.9% on 18. CCSD(T)'s leaves out 2 cases with a free Cu atom or opposed spins, withheld by a rule made after this check showed that such values can be far off.", "check_of_the_search": "Of 139 random reactions that were searched again, with 2.5 times the effort and other random starts, 0 of 263 species and 2 of 32 saddles came out over 4 kJ/mol lower. The largest fall in a barrier was 41 kJ/mol (13%). The reaction enthalpies moved by a mean of 0.1 kJ/mol (0.04%). That leaves out 1 whose repeat hadn't ended.", "doubts": ["Some of these results are doubtful; see the notes after them."], "products_less_reactants": {"enthalpy_at_298_K_kJ_per_mol": {"ωB97M-V": 126.7, "PBE0-D3(BJ)": 154.9, "r²SCAN-D4": 185.1, "ωB97M(2)": 272.9, "CCSD(T)": 175.7}, "agreement": "The 5 values agree on its sign. They span 146 kJ/mol, or 115% of ωB97M-V's.", "its_parts_kJ_per_mol": {"ωB97M-V electronic energy": 139.1, "spin–orbit shift": 0.0, "PBE0-D3(BJ) zero-point energy": -18.8, "heating to 298 K": 6.4}, "PBE0-D3(BJ)_entropy_at_298_K_J_per_mol_K": 194, "ωB97M-V_Gibbs_energy_at_1_bar_kJ_per_mol": {"298 K": 69, "500 K": 29, "700 K": -10}, "D3(BJ)_dispersion's_part_of_PBE0's_value_kJ_per_mol": 13.2}, "the_broken_bond_in_PBE0-D3(BJ)": {"ligand": "CO", "distances_Å": {"Fe–C": 1.775}, "bond_order": 0.8, "relaxed_force_constant_N_per_m": 308, "ligand's_intrinsic_charge_e": -0.21, "ligand's_Bader_charge_e": -0.23, "electronic_energy_to_part_the_unrelaxed_fragments_kJ_per_mol": 241, "their_relaxation_afterwards_kJ_per_mol": {"the rest": -72, "the ligand": -2}}, "ceilings_on_the_rate": {"method": "A rough ceiling, as no path was searched: the equilibrium constant, times the rate at which the two products would rejoin if every collision of hard spheres 5 Å across did so, and at most kT/h. A barrier to rejoining, a change of spin or the need to line up makes the real rate lower, perhaps by powers of ten. It's the forward rate alone, in the high-pressure limit, so a small molecule at a reactor's pressure can be far slower, and a surface far faster. The rates aren't checked against measurements, and an error of 10 kJ/mol changes one 8-fold at 300 °C. The methods share their entropies, whose error can be tenfold too, and isn't in the spread.", "200 °C": {"log10_of_the_rate_per_s": {"ωB97M-V": 6.1, "PBE0-D3(BJ)": 2.9, "r²SCAN-D4": -0.4, "ωB97M(2)": -10.1, "CCSD(T)": 0.7}, "spread_across_methods_in_powers_of_ten": 16.1, "in_ωB97M-V": {"set_by": "the products' parting", "ΔH_kJ_per_mol": 127, "log10_of_the_prefactor_of_exp(−ΔH/RT)_per_s": 20.1}}, "300 °C": {"log10_of_the_rate_per_s": {"ωB97M-V": 8.5, "PBE0-D3(BJ)": 5.9, "r²SCAN-D4": 3.1, "ωB97M(2)": -4.9, "CCSD(T)": 4.0}, "spread_across_methods_in_powers_of_ten": 13.3, "in_ωB97M-V": {"set_by": "the products' parting", "ΔH_kJ_per_mol": 127, "log10_of_the_prefactor_of_exp(−ΔH/RT)_per_s": 20.0}}, "400 °C": {"log10_of_the_rate_per_s": {"ωB97M-V": 10.1, "PBE0-D3(BJ)": 8.0, "r²SCAN-D4": 5.6, "ωB97M(2)": -1.2, "CCSD(T)": 6.4}, "spread_across_methods_in_powers_of_ten": 11.3, "in_ωB97M-V": {"set_by": "the products' parting", "ΔH_kJ_per_mol": 127, "log10_of_the_prefactor_of_exp(−ΔH/RT)_per_s": 20.0}}}, "species": [{"species": "Fe(CO)4(PH3)", "name": "tetracarbonyl(phosphine)iron", "formula": "C4H3FeO4P", "spin": "singlet", "spins_tried": ["singlet", "triplet"], "starts_relaxed": {"by the learned potential": 21, "by DFT, until clearly higher": 5}, "in_PBE0-D3(BJ)": {"bonds_to_the_centre": [{"ligand": "CO", "count": 4, "distances_Å": {"Fe–C": 1.775}, "bond_order": 0.8, "relaxed_force_constant_N_per_m": 308, "ligand's_intrinsic_charge_e": -0.21}, {"ligand": "PH3", "count": 1, "distances_Å": {"Fe–P": 2.198}, "bond_order": 0.51, "relaxed_force_constant_N_per_m": 175, "ligand's_intrinsic_charge_e": 0.28}], "angles_degrees": {"C–Fe–C": [91, 120], "C–Fe–P": [89, 180]}, "centre's_charge_e": {"intrinsic": 0.44, "Bader": 0.61}, "dipole_moment_D": 3.53, "highest_filled_level_eV": -6.8, "orbital_gap_eV": 5.62, "zero_point_energy_kJ_per_mol": 166.0, "entropy_at_298_K_J_per_mol_K": 445, "strongest_harmonic_infrared_bands_[cm⁻¹,km/mol]": [[683, 256], [1060, 152], [2072, 2693], [2104, 412], [2166, 422]], "atoms_Å": "Fe 0.000 0.000 0.000; C -1.003 -1.206 0.830; O -1.648 -1.978 1.374; C -0.763 1.382 -0.810; O -1.256 2.276 -1.324; C -0.049 -0.943 -1.495; O -0.081 -1.550 -2.457; C 1.769 -0.127 0.058; O 2.909 -0.202 0.103; P 0.061 1.172 1.858; H -0.474 0.618 3.039; H -0.594 2.420 1.907; H 1.308 1.580 2.374"}}, {"species": "Fe(CO)3(PH3)", "name": "tricarbonyl(phosphine)iron", "formula": "C3H3FeO3P", "spin": "triplet", "⟨S²⟩_in_ωB97M-V": 2.045, "spins_tried": ["singlet", "triplet"], "electronic_energies_of_other_low_spins_over_this_one_kJ_per_mol": {"singlet": {"ωB97M-V": 51.6, "PBE0-D3(BJ)": 44.4, "r²SCAN-D4": 29.1, "ωB97M(2)": -55.0}}, "starts_relaxed": {"by the learned potential": 34, "by DFT, until clearly higher": 6}, "in_PBE0-D3(BJ)": {"bonds_to_the_centre": [{"ligand": "CO", "count": 3, "distances_Å": {"Fe–C": 1.815}, "bond_order": 0.83, "relaxed_force_constant_N_per_m": 236, "ligand's_intrinsic_charge_e": -0.22}, {"ligand": "PH3", "count": 1, "distances_Å": {"Fe–P": 2.292}, "bond_order": 0.38, "relaxed_force_constant_N_per_m": 111, "ligand's_intrinsic_charge_e": 0.12}], "angles_degrees": {"C–Fe–C": [98], "C–Fe–P": [118, 119, 120]}, "centre's_charge_e": {"intrinsic": 0.54, "Bader": 0.68}, "centre's_intrinsic_spin_population": 1.83, "dipole_moment_D": 4.91, "highest_filled_level_eV": -6.18, "orbital_gap_eV": 3.82, "zero_point_energy_kJ_per_mol": 133.8, "entropy_at_298_K_J_per_mol_K": 441, "strongest_harmonic_infrared_bands_[cm⁻¹,km/mol]": [[479, 59], [996, 170], [2061, 2612], [2139, 483], [2453, 69]], "atoms_Å": "Fe 0.000 0.000 0.000; C -0.501 -1.742 -0.079; O -0.852 -2.828 -0.129; C -1.041 0.513 1.395; O -1.726 0.820 2.256; C -1.035 0.631 -1.350; O -1.715 1.010 -2.185; P 2.237 0.500 -0.013; H 3.029 0.120 -1.116; H 2.659 1.844 0.062; H 3.077 -0.011 0.999"}}, {"species": "CO", "name": "carbon monoxide", "formula": "CO", "smiles": "[C-]#[O+]", "spin": "singlet"}], "notes_on_the_results": {"doubts": ["ωB97M-V's reaction energy is 49 kJ/mol below CCSD(T)'s 188 (both electronic), so the main value is unsure.", "The reaction energy by ωB97M(2) lies 88 kJ/mol outside the range of ωB97M-V, PBE0-D3(BJ) and r²SCAN-D4. Either side may be wrong, as where one determinant describes a species badly.", "The methods disagree on the spin of Fe(CO)3(PH3): the singlet is lower in ωB97M(2). Every value is for the triplet.", "The DFT code warned of Fe(CO)4(PH3) in CCSD(T) (failed full ci check), so that method's value is less sure.", "CCSD(T) is unsure for Fe(CO)3(PH3), whose T1 diagnostic is 0.041."]}, "run_times": ["search over shapes, conformers and spins, with the learned potential OrbMol-v2, 3 runs (2 to 13 atoms): 11 to 87 s each on 4 vCPUs (AMD EPYC, Intel Xeon).", "PBE0-D3(BJ) relaxations and vibrations, in the DFT code, 2 runs (11 to 13 atoms): 1,468 to 1,643 s each on 8 vCPUs (AMD EPYC).", "single points in four functionals, with PBE0's charges and bond orders, in the DFT code, 3 runs (11 to 13 atoms): 172 to 281 s each on 8 vCPUs (AMD EPYC).", "PBE0-D3(BJ) relaxations and vibrations, in the DFT code (2 atoms): 6 s on 4 vCPUs (AMD EPYC).", "single points in four functionals, with PBE0's charges and bond orders, in the DFT code (2 atoms): 9 s on 4 vCPUs (AMD EPYC).", "CCSD(T) in a triple-zeta basis, and MP2 in a quadruple-zeta one, in the DFT code (13 atoms): 494 s on 16 vCPUs (AMD EPYC).", "CCSD(T) in a triple-zeta basis, and MP2 in a quadruple-zeta one, in the DFT code, in which at least one calculation stopped for want of memory (11 atoms): 960 s on 16 vCPUs (AMD EPYC).", "CCSD(T) in a triple-zeta basis, and MP2 in a quadruple-zeta one, in the DFT code (11 atoms): 872 s on 32 vCPUs (Intel Xeon).", "CCSD(T) in a triple-zeta basis, and MP2 in a quadruple-zeta one, in the DFT code (2 atoms): 3 s on 4 vCPUs (AMD EPYC).", "PBE0-D3(BJ) single points of the two unrelaxed fragments, in the DFT code (11 atoms): 21 s on 4 vCPUs (AMD EPYC)."]}